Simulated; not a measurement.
{"formula": "BiNiIn2S6", "space_group": "P2_1/m", "property": "magnetic ground state among collinear orders", "method": {"name": "r²SCAN+rVV10", "program": "dft", "known_error": "On insulators without a U in our tests, it told rightly whether a magnet has a net moment or is an antiferromagnet in 124 of 135, missed measured ordered moments by 0.4 μB on average, and gave an order to 9 of 22 that really have none. Its competing phases and elements may have used any of our builds. Put on one zero, their energies agreed within 0.13 meV per atom in nine of ten, but about one magnetic run in fifty ended in another state."}, "notes": ["The moments are spins alone, and a site's is that within a sphere whose radius is about 0.4 of its atom's shortest bond.", "The values with spin–orbit coupling rest on a further run, with no atom moved and the spins started along c. All the others leave it out.", "r²SCAN's large moments can open a gap in a chalcogenide or pnictide of Fe, Co or Ni that is really a metal, as FeSe is, though a real gap may also be over twice as wide."], "caution": "Some of these results are doubtful; see the notes after them.", "structure": {"cell": {"a": 11.292, "b": 3.79, "c": 12.317, "beta": 115.08}, "sites": [["Bi", "2e", 0.1008, 0.25, 0.3925], ["Ni", "2e", 0.5872, 0.25, 0.893], ["In", "2e", 0.224, 0.25, 0.7743], ["In", "2e", 0.4626, 0.25, 0.3616], ["S", "2e", 0.3221, 0.25, 0.1301], ["S", "2e", 0.4296, 0.25, 0.7134], ["S", "2e", 0.654, 0.25, 0.5756], ["S", "2e", 0.6567, 0.25, 0.0849], ["S", "2e", 0.8676, 0.25, 0.3964], ["S", "2e", 0.9951, 0.25, 0.7742]], "relaxed_in": "r²SCAN+rVV10", "starting_structure": "a calculated one from the Open Quantum Materials Database"}, "values": {"magnetic_order": "antiferromagnetic", "kind_of_order_is_decided_in_this_method": true, "net_moment_μB_per_formula_unit": 0.0, "site_moments_μB": {"Ni": [0.55, -0.55]}, "with_spin_orbit": {"sizes_of_spin_moments_μB": {"Ni": 0.55}}, "without_it_on_the_same_k_points": {"sizes_of_spin_moments_μB": {"Ni": 0.55}}, "list_of_orders": [{"order": "the ground state's order (spins opposed in all of the Ni–Ni pairs at 3.79 Å)", "energy_meV_per_magnetic_atom": -43}, {"order": "no moments", "energy_meV_per_magnetic_atom": 0}]}, "ground_state": {"method": "r²SCAN+rVV10", "program": "dft", "energy_above_hull_meV_per_atom": 127}, "notes_on_the_results": {"notes": ["By their coarse meshes of k-points, the list's energies can be several meV off.", "Spins are opposed in all of the Ni–Ni pairs at 3.79 Å and in half at 4.34 Å. The spins form alternating (012) layers, 3.1 Å apart.", "This is the lowest state found from 19 collinear starts. The list's distances and energies, per Ni, are from rougher runs with fewer k-points, on one structure close to the final one. With the two compared states relaxed and with the full k-points, this state lies 27 meV per Ni below the state without moments. In the list, the state at 0 is a metal.", "The ground state's band edges weren't searched for again with spin–orbit coupling, so its gap with that may be too wide."]}}